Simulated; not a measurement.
{"property": "core-level binding energies and their shifts (XPS)", "surface": "bare C54-TiSi₂(001)", "species": "SiMe2Cl2 (dichlorodimethylsilane), after a reaction on the surface. It is split into C2H6ClSi (bonded to the surface's Si and Ti) and Cl (bonded to the surface's Ti). Within the adsorbate 1 Si–Cl bond opened. Within the slab 1 Si–Si bond opened.", "structure_from": "r²SCAN+rVV10 in our DFT code relaxed it, after a search with a learned potential. That search was for the whole adsorbate and met this product on the way, so other products may lie lower, and the barrier to it wasn't calculated. In that functional it lies at -2.27 eV from the clean slab and the free adsorbate.", "series": ["Core levels of the products of the adsorption of the methylchlorosilanes on bare C54-TiSi₂(001), changing the number of Cl", "Core levels of the products of the adsorption of SiMe2Cl2 on bare silicides and aluminides, changing the compound"], "slab": "The slab was cut from the bulk crystal, with 4 atomic layers. The lowest 2 are held at the bulk's places. Here its cell has 32 Ti, 65 Si, 2 C, 6 H and 2 Cl in all, on 1.57 nm², which makes 0.64 of the added species per nm². This four-layer slab takes a slight (2×1) distortion, which is calculated and not a measured one. The clean face is metastable, as a rearranged form of a slab of 96 atoms lies about 1.1 eV lower in r²SCAN+rVV10.", "definition": "A binding energy is the energy that takes one electron out of that atom's core shell, with the other electrons relaxed and the nuclei held, as in the main line of an X-ray photoelectron spectrum (XPS). It counts from the Fermi level. For a shift from a gas, the clean face's work function is added. A shift is this line less the other, so that a positive one is a higher binding energy. Its initial-state part is the change in the depth of the shell's Kohn–Sham level without a hole, and its final-state part is the rest, which is negative where the hole is better screened. Satellites, multiplets and vibrations are left out.", "method": "Plane-wave PAW DFT in VASP 6.6.1, in r²SCAN, RPBE and PBEsol, all on that one structure, with a cutoff of 450 eV, real-space projectors, Gaussian smearing of 0.15 eV, a Γ-centred 3×3 mesh, and the Coulomb kernel cut off across the vacuum. The PAW files are Ti_sv, Si_GW, C, H and Cl_GW. Each energy is the difference of two self-consistent total energies, with and without the hole (ΔSCF). The hole is spherical and has no spin, and the rest of the core is frozen. The runs have no spin. The electron goes to the Fermi level. Our own classical correction, for a charge and its mirror image with the calculated dipole, takes out the repulsion of the hole's periodic images. Charges are Bader's, from critic2, and count the hole's own. They're only a rough guide to a shift, since a hole makes its atom's basin swell, and the border between two atoms of one element moves easily. So a species' gain of Bader electrons overstates what the hole draws from the slab, most of all where its atom is bonded to the surface. A bond here is a distance within about 0.4 Å of the sum of two covalent radii. For H that is 0.3 Å, so a line's fragment may be named without an H that bridges to the surface.", "scale": "The calculation gives only differences, so each functional is made to match one measured line of each element, which no shift depends on: Si 2p3/2 at 107.1 eV in SiH4 gas (our estimate from the 107.3 eV that Ozaki et al., 2016 give for Si 2p, which we take for the doublet's centre); Cl 2p3/2 at 207.39 eV in HCl gas (as given by Beach, 1985); C 1s at 290.84 eV in CH4 gas (as given by Wang and Chong, 2025); Ti 2p3/2 at 453.8 eV from the Fermi level in titanium (as given by the X-Ray Data Booklet).", "known_errors": "Our lab check was on faces of metals, clean and with atoms or small molecules. r²SCAN missed 19 measured shifts of the substrate's own top atoms by 0.07 eV on average, or 20% of their mean size (RPBE by 0.06 eV and PBEsol by 0.06 eV), and by 0.1 at most, and had the right sign in 15 of the 15 of 0.2 eV or more. It missed 34 binding energies by 0.20 eV on average, or 0.05% (RPBE by 0.26 eV and PBEsol by 0.27 eV), and by 0.7 at most. In a change of those from one species or surface to another it missed by 0.29 eV, or 23% of the changes' mean size. That met our own marks. It had no case like this one, with such a species on this sort of substrate, so these values' errors may be larger. The scale of Ti is set in a metallic crystal, and carries over to other materials less well. On such scales r²SCAN's binding energies of gases were off from measurements by -0.1 to +0.1 eV for Sn, -1.2 to -0.3 eV for Ti, -1.1 to -0.3 eV for Cr, +0.3 to +0.4 eV for Fe and +0.2 to +0.9 eV for Co (at most 0.3%), and no other element was tested. A distance between such a line and another element's has that error too, and shifts between like compounds should be surer. On the molecules by which we chose the PAW files, r²SCAN's shifts differed on average from those of all-electron PySCF, whose whole core relaxes, by 0.18 eV for Si (7%; 6 molecules; 0.11 eV in the final-state part alone), 0.09 eV for Cl (3%; 7 molecules; 0.03 eV in the final-state part alone), 0.05 eV for C (1%; 10 molecules; 0.03 eV in the final-state part alone) and 0.09 eV for Ti (3%; 3 molecules; 0.10 eV in the final-state part alone). In tests on Al, Cu or Ru, a line moved by 0.02 eV on average and 0.07 at most with the holes twice as far apart, at the same coverage (6 holes, in PBEsol); by 0.01 eV on average and 0.02 at most with a finer k-mesh (6 holes, in PBEsol); by 0.04 eV on average and 0.14 at most with a cutoff of 600 eV and exact projectors (6 holes, in r²SCAN). At the top of a tall species the holes' distance moved one by 0.11 eV. No thicker slab of a metal was tested. No shift of a surface species from a free molecule was checked against measurements, and such a one also has the error of the face's vacuum level. The lines are for this coverage, and include the field of the species in the other cells. In three PBEsol tests outside metals, a quarter of the coverage moved a line by 0.14 to 0.37 eV, or 14 to 27% of the species' change to the vacuum level. A line also depends on its structure: bonds 0.02 Å shorter moved one molecule's Hf 4f by 0.22 eV.", "substrate": {"about": "Its own lines are of a hole in a supercell of 108 atoms of the bulk crystal, at the slab's calculated lattice. The scales' crystals have lattices of their own, so even a pure metal's line can differ a little from the one that sets its scale.", "binding_energy_eV": {"Ti 2p3/2": {"r²SCAN": 453.35, "RPBE": 453.39, "PBEsol": 453.36}, "Si 2p3/2": {"r²SCAN": 98.97, "RPBE": 99.08, "PBEsol": 99.16}}, "clean_face's_work_function_eV": {"r²SCAN": 3.76, "RPBE": 3.66, "PBEsol": 3.84}, "work_function_with_the_species_in_r²SCAN_eV": 3.84}, "lines": [{"line": "Si 2p3/2", "atom": "Si1", "which_is": "Si in C2H6ClSi, bonded to 2 C and Cl, and to Si of the surface", "atoms_like_it_with_itself": 1, "bond_lengths_ang": {"C": [1.86, 1.87], "Cl": [2.19], "surface Si": [2.33]}, "height_over_the_clean_face's_outermost_heavy_atom_ang": 2.4, "binding_energy_eV": {"r²SCAN": 100.89, "RPBE": 100.84, "PBEsol": 100.87}, "shifts": [{"from": "the substrate's own line", "eV": {"r²SCAN": 1.92, "RPBE": 1.77, "PBEsol": 1.72}, "initial-state_part_in_r²SCAN_eV": 1.07, "final-state_part_in_r²SCAN_eV": 0.85}, {"from": "free SiMe2Cl2's Si bonded to 2 C and 2 Cl", "eV": {"r²SCAN": -3.41, "RPBE": -3.39, "PBEsol": -3.26}, "initial-state_part_in_r²SCAN_eV": -0.72, "final-state_part_in_r²SCAN_eV": -2.69}], "in_r²SCAN": {"bader_charge_without_and_with_the_hole_e": [1.71, 0.9], "species'_gain_of_bader_electrons_with_the_hole": 0.86, "correction_for_the_hole's_images_already_included_eV": -0.01}}, {"line": "Cl 2p3/2", "atom": "Cl2", "which_is": "Cl, bonded to Ti of the surface", "atoms_like_it_with_itself": 1, "bond_lengths_ang": {"surface Ti": [2.28]}, "height_over_the_clean_face's_outermost_heavy_atom_ang": 2.4, "binding_energy_eV": {"r²SCAN": 198.15, "RPBE": 198.16, "PBEsol": 198.2}, "shifts": [{"from": "free SiMe2Cl2's Cl bonded to Si", "eV": {"r²SCAN": -3.91, "RPBE": -3.92, "PBEsol": -3.77}, "initial-state_part_in_r²SCAN_eV": -1.1, "final-state_part_in_r²SCAN_eV": -2.81}], "in_r²SCAN": {"bader_charge_without_and_with_the_hole_e": [-0.66, -0.02], "species'_gain_of_bader_electrons_with_the_hole": 0.43, "correction_for_the_hole's_images_already_included_eV": -0.02}}, {"line": "C 1s", "atom": "C3", "which_is": "C in C2H6ClSi, bonded to 3 H and Si", "atoms_like_it_with_itself": 2, "bond_lengths_ang": {"H": [1.09, 1.09, 1.09], "Si": [1.86]}, "height_over_the_clean_face's_outermost_heavy_atom_ang": 3.5, "binding_energy_eV": {"r²SCAN": 284.65, "RPBE": 284.65, "PBEsol": 284.63}, "shifts": [{"from": "free SiMe2Cl2's C bonded to 3 H and Si", "eV": {"r²SCAN": -2.11, "RPBE": -2.17, "PBEsol": -2.1}, "initial-state_part_in_r²SCAN_eV": -0.09, "final-state_part_in_r²SCAN_eV": -2.02}], "in_r²SCAN": {"bader_charge_without_and_with_the_hole_e": [-0.77, -1.43], "species'_gain_of_bader_electrons_with_the_hole": 0.57, "range_of_the_like_atoms'_initial-state_shifts_from_this_one_eV": [0.0, 0.17], "correction_for_the_hole's_images_already_included_eV": -0.07}}, {"line": "Cl 2p3/2", "atom": "Cl4", "which_is": "Cl in C2H6ClSi, bonded to Si, and to Ti of the surface", "atoms_like_it_with_itself": 1, "bond_lengths_ang": {"Si": [2.19], "surface Ti": [2.57]}, "height_over_the_clean_face's_outermost_heavy_atom_ang": 2.6, "binding_energy_eV": {"r²SCAN": 200.08, "RPBE": 200.01, "PBEsol": 200.01}, "shifts": [{"from": "free SiMe2Cl2's Cl bonded to Si", "eV": {"r²SCAN": -1.98, "RPBE": -2.07, "PBEsol": -1.96}, "initial-state_part_in_r²SCAN_eV": 0.59, "final-state_part_in_r²SCAN_eV": -2.57}], "in_r²SCAN": {"bader_charge_without_and_with_the_hole_e": [-0.77, -0.1], "species'_gain_of_bader_electrons_with_the_hole": 0.56, "correction_for_the_hole's_images_already_included_eV": -0.02}}, {"line": "Ti 2p3/2", "atom": "Ti5", "which_is": "surface Ti bonded to 8 Si, and to Cl of the species", "atoms_like_it_with_itself": 2, "bond_lengths_ang": {"Si": "2.59 to 2.92", "species Cl": [2.57]}, "height_over_the_clean_face's_outermost_heavy_atom_ang": 0.0, "binding_energy_eV": {"r²SCAN": 453.98, "RPBE": 453.97, "PBEsol": 453.94}, "shifts": [{"from": "the substrate's own line", "eV": {"r²SCAN": 0.63, "RPBE": 0.57, "PBEsol": 0.58}, "initial-state_part_in_r²SCAN_eV": 1.05, "final-state_part_in_r²SCAN_eV": -0.42}], "in_r²SCAN": {"bader_charge_without_and_with_the_hole_e": [1.29, 0.89], "range_of_the_like_atoms'_initial-state_shifts_from_this_one_eV": [0.0, 0.22], "correction_for_the_hole's_images_already_included_eV": 0.0}}, {"line": "Si 2p3/2", "atom": "Si6", "which_is": "surface Si bonded to 2 Si and 4 Ti, and to Si of the species", "atoms_like_it_with_itself": 1, "bond_lengths_ang": {"Si": [2.54, 2.61], "Ti": [2.65, 2.67, 2.82, 2.91], "species Si": [2.33]}, "height_over_the_clean_face's_outermost_heavy_atom_ang": 0.1, "binding_energy_eV": {"r²SCAN": 99.18, "RPBE": 99.29, "PBEsol": 99.38}, "shifts": [{"from": "the substrate's own line", "eV": {"r²SCAN": 0.21, "RPBE": 0.21, "PBEsol": 0.22}, "initial-state_part_in_r²SCAN_eV": 0.21, "final-state_part_in_r²SCAN_eV": 0.0}], "in_r²SCAN": {"bader_charge_without_and_with_the_hole_e": [-0.29, -1.24], "correction_for_the_hole's_images_already_included_eV": 0.0}}], "agreement_of_the_functionals": {"shifts_whose_sign_they_agree_on": 7, "shifts_whose_sign_they_disagree_on": 0, "their_mean_span": "0.11 eV, or 5% of the shifts' mean size"}, "clean_face's_top_atoms'_binding_energies_in_r²SCAN_eV": ["Si bonded to 2 Si and 4 Ti, 0.1 Å deep: 99.04", "Ti bonded to 8 Si, 0.1 Å deep: 453.74", "Ti bonded to 10 Si, 2.2 Å deep: 453.35", "Ti bonded to 10 Si, 2.1 Å deep: 453.68", "Si bonded to 2 Si and 5 Ti, 2.2 Å deep: 99.11"], "structure": {"about": "In Å, with z along the outward normal. The atoms with lines are numbered, and the rest of the species and the slab's nearest atoms follow.", "cell_ang": [[12.547, 0.0, 0.0], [-1.763, 12.492, 0.0], [0.0, 0.0, 21.0]], "atoms": ["Si1 0.00 0.00 0.00", "Cl2 -6.95 -1.25 0.00", "C3 0.34 -1.49 1.06", "Cl4 -2.17 0.28 0.19", "Ti5 -2.39 0.23 -2.37", "Si6 0.35 -0.41 -2.27", "H 1.41 -1.69 1.07", "H 0.02 -1.32 2.10", "H -0.18 -2.38 0.69", "C 0.75 1.52 0.79", "H 0.53 1.56 1.86", "H 0.40 2.45 0.34", "H 1.84 1.48 0.68", "Ti -6.89 -1.26 -2.28", "Si 2.88 -0.58 -2.46", "Si -1.88 -1.09 -4.53", "Si -2.82 1.55 -4.57", "Si 0.74 -1.57 -4.58", "Si -3.20 2.72 -2.48", "Ti -0.12 1.02 -4.46", "Ti 1.28 -2.91 -2.48", "Si -1.40 -2.44 -2.40", "Si -4.04 -1.95 -2.48", "Si -5.19 0.91 -2.50", "Ti 2.10 1.91 -2.45", "Si -0.63 2.57 -2.51", "Ti -4.61 -0.52 -4.53", "Si 2.60 0.55 -4.58", "Si 1.25 4.54 -2.40"]}, "run_times": ["the ground state of a slab in VASP, in PBEsol and then RPBE and then r²SCAN (107 atoms): 2,927 s on 16 vCPUs (AMD EPYC).", "a core hole of a slab in VASP, in PBEsol and then RPBE and then r²SCAN, 6 runs (107 atoms): 2,151 to 5,083 s each on 16 vCPUs (AMD EPYC, Intel Xeon)."]}